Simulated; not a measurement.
{"subject": "A step of wet etching: the Si–Si bond of SiHF₂–SiH₃, attacked in water by peracetic acid with HF, as an oxidant, with 3 further water molecules", "context": "The cluster is a free molecule that stands for one site of silicon, with no lattice to hold it. The etchant is met in mixtures of HF, H₂O₂ and acetic acid. Clusters and etchants are crossed systematically, so this needn't be a workable etch, and one step's rate isn't a film's etch rate.", "cluster_smiles": "F[SiH:1](F)[SiH3:2]", "etchant_smiles": "[OH:3][O:4]C(C)=O.F", "numbered_atoms": "1 is the centre, 2 leaves it, and 3 or an atom like it attacks, and parts from 4. Protons on N, O, S and halogens are free to move, so the names are of the starting forms.", "total_charge": 0, "method": {"search": "A learned potential (OrbMol-v2), with a correction for the solvent that we fitted to DFT, searched at random for the complexes, intermediates and saddles, with protons passing directly or by way of the other molecules. It kept only paths on which the named etchant breaks the named bond, though a water may bind the centre too, and which leave the cluster's other bonds whole. So an attack by another of the molecules, on another bond or on a capping group may be faster. Most of that search ran on a quicker network that we taught to copy the potential, which then refined the lowest. All structures are closed shells, so no path by way of radicals, or of the solid's own electrons and holes, was searched.", "structures_and_vibrations": "B3LYP-D4 in PySCF, in a C-PCM continuum of water with SMD's radii (but at least 2 Å for metals), then converged the lowest candidates, followed each saddle downhill to both its ends by relaxations in short steps, and gave the vibrations, by differences of its forces. Its basis is def2-SVP on H to F, and def2-TZVP on heavier atoms without the main groups' f functions, with diffuse functions on N, chalcogens and halogens. Every structure, vibration and energy here is from DFT or beyond. ", "energies": "Final energies are single points by PySCF, in the def2-TZVPD basis with density fitting, in SMD's continuum of water at 25 °C, with SMD18's radii for Br and I and at least 2 Å for each metal. Elements past Kr have def2's scalar-relativistic core potentials, and there is no other relativity, no spin–orbit coupling and no counterpoise correction. The second continuum is C-PCM, with 1.2 times the van der Waals radii (1.32 Å for H, and at least 2.4 Å for metals) and no surface tensions. The values in a vacuum are on the same structures. There most ions with two or more negative charges don't bind their last electrons, which only the basis holds in. CCSD(T) is a composite estimate of its basis limit in a vacuum, with ωB97M-V's solvation energy added: Hartree–Fock in quadruple zeta, MP2's correlation extrapolated from triple and quadruple zeta (both by PySCF), and Psi4's DLPNO-CCSD(T) less its local MP2 in triple zeta, with its normal cut-offs, but for a tight one on pairs and looser ones on triples. The bases are jun-cc-pV(n+d)Z for H, B to F and Al to Cl, cc-pwCVnZ for the d block, and aug-cc-pwCVnZ less its highest diffuse shell for the heavier p block, with core potentials from Cu on. The d block's outer cores and the heavier p block's d shells are correlated, and other cores are frozen. On 14 small reactions of ours, the local approximation was 0.014 eV (0.6% of their mean size) from canonical CCSD(T) on average, and at most 0.04 eV (3%), and bound every complex a little too weakly.", "charges_and_bond_orders": "Charges, Wiberg's bond orders (both in intrinsic atomic orbitals) and frontier levels are ωB97M-V's in SMD. Atoms are numbered by their lines in that point's own structure, and angles are in degrees.", "free_energies": "A free energy adds to each method's energy the zero-point and thermal terms of a rigid rotor and harmonic oscillator, with Grimme's free-rotor entropy for soft modes, at 1 mol/L. Each state is the lowest arrangement that was found for it, with no symmetry number or entropy of conformers, so values are for one bond. Changes of conformer and of hydrogen bonds, the moves of protons away from an intermediate's centre or within the reactants' and products' complexes, and a metal's uptake of water are all taken to be fast.", "barriers_and_rates": "The barrier is the largest rise in free energy along the path, from the separate reactants, their complex, or any intermediate that is reached before that rise's top. B3LYP-D4, with estimated thermal terms, judges which minima off the path are so reached. But where such a minimum seemed deep enough to raise the barrier, and its way in lay within about 30 kJ/mol of that top, ωB97M-V at 25 °C settles it for all methods. Every method's barrier is along the path that is lowest by ωB97M-V, which needn't be its own lowest. Rates are Eyring's, with no tunnelling or recrossing. The continuum is that of pure water at 25 °C at every temperature, which is a rough stand-in for a hot or concentrated bath, and its own entropy is counted in the energy. Bringing molecules together costs a gas's entropy here, so a barrier from the separate reactants probably grows too fast with temperature, by roughly 15 kJ/mol in 100 K, and these rates give no reliable activation energy."}, "known_errors": "These calculations missed their check against measurements, in every method. On 31 measured rates of molecules in water, ωB97M-V's barriers are 13 kJ/mol (17%) off on average, which is over a hundredfold in rate. It orders 49 of 53 clearly different pairs of molecules' rates rightly, but its differences are about as far off as the measured ones are large. Against 19 etch rates of Si, Ge and their compounds, each taken as one site's barrier, it's 27 kJ/mol (30%) off, and orders only 16 of 21 clear pairs rightly, so it doesn't predict selectivities. Its 22 activation energies are 30 kJ/mol (51%) too low on average. No molecule tested an oxidation, fluoride's attack on Si, or any bond of Si or Ge but Si–O, and nothing tested HfO₂, ZrO₂, a low-k film or any III–V compound but AlN. For Si–Si and Si–H bonds, ωB97M-V's barriers are 4 kJ/mol (5%) off on average against five etch rates of silicon, in baths with no oxidant. In our oxidations by peroxides, ωB97M-V is on average 14 kJ/mol (about 12% of the barrier) above CCSD(T) at 100 highest saddles whose O–O is over 1.7 Å, by up to 49, but on average level with it at 292 shorter ones. So a barrier with a long O–O is probably too high, and its choice between two mechanisms with unlike O–O lengths is unreliable. The products' complex is the lowest oxidised form that was found, which may lie further steps beyond the last saddle. In our own tests, three new searches in place of the one, with an earlier and less thorough way of following them up, moved 102 barriers by 4 kJ/mol (6%) on average, 13 of them by over 10, and by at most 26. Converging and vibrating the structures again in a triple-zeta basis on every atom moved 21 smaller cases' barriers by 1.2 kJ/mol (1.4%) on average, and by at most 4. The forces leave out the grid's response. Adding it, on a finer grid, moved 34 structures' free energies by 0.3 kJ/mol on average (0.4% of a typical barrier), and by at most 3.", "separate_reactants": {"about": "The zero of every level is the cluster alone at 1 mol/L, and the etchant together with its waters at 1 mol/L, each in the continuum. That leaves out the coming together of C₂H₄O₃ and HF from a dilute bath, whose free energy is +7 kJ/mol by ωB97M-V at 1 mol/L, from three waters round each.", "cluster": {"centre": "Si2", "centre's_charge": 1.35, "centre's_neighbours": [{"atoms": "Si2–Si4", "group": "SiH₃, which leaves", "length_ang": 2.346, "bond_order": 0.95, "charge": 0.35}, {"atoms": "Si2–F1", "group": "F", "length_ang": 1.621, "bond_order": 0.63, "charge": -0.59, "hydrogen_bonds_accepted": 0, "angle_from_the_leaving_atom": 110}, {"atoms": "Si2–F3", "group": "F", "length_ang": 1.621, "bond_order": 0.63, "charge": -0.59, "hydrogen_bonds_accepted": 0, "angle_from_the_leaving_atom": 109}, {"atoms": "Si2–H5", "group": "H", "length_ang": 1.476, "bond_order": 0.89, "charge": -0.18, "angle_from_the_leaving_atom": 119}], "highest_filled_eV": -10.514, "lowest_empty_eV": 1.002}, "etchant_with_its_waters": {"molecules": "C₂H₄O₃ + HF + 3 H₂O", "highest_filled_eV": -11.069}}, "mechanism": "oxidation in several steps", "lowest_path_found": [{"point": "the reactants' complex", "molecules": "C₂H₄O₃ + Si₂H₄F₂ + HF + 3 H₂O", "free_energy_at_25_C_kJ_per_mol": {"ωB97M-V": 18.6, "PBE0-D3(BJ)": 20.4, "r²SCAN-D4": 18.0, "LC-ωPBE-D3(BJ)": 19.2, "ωB97M-V in C-PCM": 20.3}, "energy_without_thermal_terms_by_ωB97M-V_kJ_per_mol": -29.7, "centre": "Si2", "centre's_charge": 1.31, "centre's_neighbours": [{"atoms": "Si2–Si4", "group": "SiH₃, which leaves", "length_ang": 2.347, "bond_order": 0.95, "charge": 0.35}, {"atoms": "Si2–F1", "group": "F", "length_ang": 1.634, "bond_order": 0.6, "charge": -0.6, "hydrogen_bonds_accepted": 0, "angle_from_the_leaving_atom": 107}, {"atoms": "Si2–F3", "group": "F", "length_ang": 1.634, "bond_order": 0.6, "charge": -0.57, "hydrogen_bonds_accepted": 1, "angle_from_the_leaving_atom": 112}, {"atoms": "Si2–H14", "group": "H", "length_ang": 1.471, "bond_order": 0.89, "charge": -0.17, "angle_from_the_leaving_atom": 122}]}, {"point": "saddle 1", "what": "Between the two ends of its descents, Si2–O5 forms, H18 moves from O5 to O11, H22 moves from F10 to O12 and H24 moves from O11 to F10.", "unstable_mode_per_cm": "497i", "that_mode_mostly_changes": ["O11–H18", "O5–H18"], "free_energy_at_25_C_kJ_per_mol": {"ωB97M-V": 35.5, "PBE0-D3(BJ)": 30.5, "r²SCAN-D4": 23.0, "LC-ωPBE-D3(BJ)": 30.7, "ωB97M-V in C-PCM": 42.3}, "energy_without_thermal_terms_by_ωB97M-V_kJ_per_mol": -12.5, "centre": "Si2", "centre's_charge": 1.29, "centre's_neighbours": [{"atoms": "Si2–Si4", "group": "SiH₃, which leaves", "length_ang": 2.345, "bond_order": 0.94, "charge": 0.33}, {"atoms": "Si2–F1", "group": "F", "length_ang": 1.677, "bond_order": 0.54, "charge": -0.63, "hydrogen_bonds_accepted": 0, "angle_from_the_leaving_atom": 96}, {"atoms": "Si2–F3", "group": "F", "length_ang": 1.651, "bond_order": 0.57, "charge": -0.58, "hydrogen_bonds_accepted": 1, "angle_from_the_leaving_atom": 117}, {"atoms": "Si2–O5", "group": "OH(O)", "length_ang": 2.117, "bond_order": 0.27, "charge": -0.42, "hydrogen_bonds_accepted": 0, "angle_from_the_leaving_atom": 88}, {"atoms": "Si2–H14", "group": "H", "length_ang": 1.472, "bond_order": 0.88, "charge": -0.19, "angle_from_the_leaving_atom": 126}], "other_changing_bonds": [{"atoms": "O5–H18", "length_ang": 1.202, "bond_order": 0.42}, {"atoms": "F10–H22", "length_ang": 1.232, "bond_order": 0.33}, {"atoms": "F10–H24", "length_ang": 1.498, "bond_order": 0.17}, {"atoms": "O11–H18", "length_ang": 1.215, "bond_order": 0.41}, {"atoms": "O12–H22", "length_ang": 1.129, "bond_order": 0.5}]}, {"point": "intermediate 1", "what": "an adduct", "molecules": "Si₂C₂H₇O₃F₂⁻ + HF + H₃O⁺ + 2 H₂O", "free_energy_at_25_C_kJ_per_mol": {"ωB97M-V": 34.0, "PBE0-D3(BJ)": 30.4, "r²SCAN-D4": 23.8, "LC-ωPBE-D3(BJ)": 31.2, "ωB97M-V in C-PCM": 42.2}, "energy_without_thermal_terms_by_ωB97M-V_kJ_per_mol": -23.2, "centre": "Si2", "centre's_charge": 1.3, "centre's_neighbours": [{"atoms": "Si2–Si4", "group": "SiH₃, which leaves", "length_ang": 2.351, "bond_order": 0.93, "charge": 0.3}, {"atoms": "Si2–F1", "group": "F", "length_ang": 1.71, "bond_order": 0.5, "charge": -0.65, "hydrogen_bonds_accepted": 0, "angle_from_the_leaving_atom": 92}, {"atoms": "Si2–F3", "group": "F", "length_ang": 1.668, "bond_order": 0.55, "charge": -0.58, "hydrogen_bonds_accepted": 1, "angle_from_the_leaving_atom": 118}, {"atoms": "Si2–O5", "group": "O(O)", "length_ang": 1.919, "bond_order": 0.39, "charge": -0.51, "hydrogen_bonds_accepted": 1, "angle_from_the_leaving_atom": 93}, {"atoms": "Si2–H14", "group": "H", "length_ang": 1.479, "bond_order": 0.87, "charge": -0.21, "angle_from_the_leaving_atom": 125}]}, {"point": "saddle 2", "what": "Between the two ends of its descents, Si4–O5 forms, Si2–Si4 breaks, O5–O6 breaks and H18 moves from O11 to O9.", "unstable_mode_per_cm": "441i", "that_mode_mostly_changes": ["O5–O6", "Si4–O5"], "free_energy_at_25_C_kJ_per_mol": {"ωB97M-V": 55.5, "PBE0-D3(BJ)": 42.4, "r²SCAN-D4": 14.0, "LC-ωPBE-D3(BJ)": 70.9, "ωB97M-V in C-PCM": 64.8}, "energy_without_thermal_terms_by_ωB97M-V_kJ_per_mol": 0.9, "centre": "Si2", "centre's_charge": 1.4, "centre's_neighbours": [{"atoms": "Si2–Si4", "group": "SiH₃, which leaves", "length_ang": 2.427, "bond_order": 0.73, "charge": 0.33}, {"atoms": "Si2–F1", "group": "F", "length_ang": 1.667, "bond_order": 0.55, "charge": -0.59, "hydrogen_bonds_accepted": 1, "angle_from_the_leaving_atom": 121}, {"atoms": "Si2–F3", "group": "F", "length_ang": 1.698, "bond_order": 0.49, "charge": -0.64, "hydrogen_bonds_accepted": 0, "angle_from_the_leaving_atom": 87}, {"atoms": "Si2–O5", "group": "O(O)", "length_ang": 1.737, "bond_order": 0.6, "charge": -0.56, "hydrogen_bonds_accepted": 0, "angle_from_the_leaving_atom": 74}, {"atoms": "Si2–H14", "group": "H", "length_ang": 1.477, "bond_order": 0.85, "charge": -0.22, "angle_from_the_leaving_atom": 130}], "other_changing_bonds": [{"atoms": "Si4–O5", "length_ang": 2.573, "bond_order": 0.16}, {"atoms": "O5–O6", "length_ang": 1.618, "bond_order": 0.73}]}, {"point": "the products' complex", "molecules": "Si₂H₄OF₃⁻ + C₂H₄O₂ + H₃O⁺ + 2 H₂O", "free_energy_at_25_C_kJ_per_mol": {"ωB97M-V": -548.4, "PBE0-D3(BJ)": -520.7, "r²SCAN-D4": -535.9, "LC-ωPBE-D3(BJ)": -537.6, "ωB97M-V in C-PCM": -539.6}, "energy_without_thermal_terms_by_ωB97M-V_kJ_per_mol": -619.7, "centre": "Si2", "centre's_charge": 1.75, "centre's_neighbours": [{"atoms": "Si2–Si4", "group": "SiH₃(O), which leaves", "length_ang": 3.037, "bond_order": 0, "charge": 1.01}, {"atoms": "Si2–F1", "group": "F", "length_ang": 1.731, "bond_order": 0.47, "charge": -0.62, "hydrogen_bonds_accepted": 1}, {"atoms": "Si2–F3", "group": "F", "length_ang": 1.713, "bond_order": 0.49, "charge": -0.64, "hydrogen_bonds_accepted": 0}, {"atoms": "Si2–O5", "group": "O(Si)", "length_ang": 1.678, "bond_order": 0.66, "charge": -1.0, "hydrogen_bonds_accepted": 1}, {"atoms": "Si2–F10", "group": "F", "length_ang": 1.655, "bond_order": 0.57, "charge": -0.58, "hydrogen_bonds_accepted": 1}, {"atoms": "Si2–H14", "group": "H", "length_ang": 1.472, "bond_order": 0.83, "charge": -0.23}]}], "barrier": {"at_25_C_kJ_per_mol": {"ωB97M-V": 55.5, "PBE0-D3(BJ)": 42.4, "r²SCAN-D4": 23.8, "LC-ωPBE-D3(BJ)": 70.9, "ωB97M-V in C-PCM": 64.8}, "range_over_the_methods_kJ_per_mol": 47.1, "that_range_as_percent_of_ωB97M-V's_barrier": 85, "by_ωB97M-V_it_runs": "from the separate reactants to saddle 2", "its_parts_by_ωB97M-V_kJ_per_mol": {"energy_in_a_vacuum": 35.4, "the_continuum": -34.5, "zero_point_energy": 2.3, "thermal_enthalpy": -0.4, "minus_T_times_entropy": 52.7}, "the_same_rise_by_the_structures'_B3LYP-D4_kJ_per_mol": 37.0}, "rates": [{"celsius": 25, "barrier_by_ωB97M-V_kJ_per_mol": 55.5, "log10_of_the_rate_per_second_with_1_mol_per_L_of_etchant_with_its_parts_together": {"ωB97M-V": 3.1, "PBE0-D3(BJ)": 5.4, "r²SCAN-D4": 8.6, "LC-ωPBE-D3(BJ)": 0.4, "ωB97M-V in C-PCM": 1.4}}, {"celsius": 80, "barrier_by_ωB97M-V_kJ_per_mol": 65.8, "log10_of_the_rate_per_second_with_1_mol_per_L_of_etchant_with_its_parts_together": {"ωB97M-V": 3.1, "PBE0-D3(BJ)": 5.1, "r²SCAN-D4": 7.8, "LC-ωPBE-D3(BJ)": 0.9, "ωB97M-V in C-PCM": 1.8}}], "net_reaction": {"about": "That bond's reaction with the neutral reagent, between separate molecules in the continuum with no explicit water, each at 1 mol/L but for water, which is pure. The path's own products may differ from these, as by taking up water. Against eight measured equilibria, ωB97M-V's net reactions are 28 kJ/mol (109%) too favourable for the four in which HF replaces a borate's OH, and 6 (47%) off on average for the rest.", "smiles": "CC(=O)OO + F[SiH](F)[SiH3] >> CC(=O)O + F[SiH](F)O[SiH3]", "free_energy_at_25_C_kJ_per_mol": {"ωB97M-V": -555.5, "PBE0-D3(BJ)": -527.7, "r²SCAN-D4": -536.1, "LC-ωPBE-D3(BJ)": -544.7, "CCSD(T)": -564.6, "ωB97M-V in C-PCM": -556.1}, "energy_without_thermal_terms_by_ωB97M-V_kJ_per_mol": -562.2}, "starts_in_the_search": 7466, "series": ["Si–SiH₃, with H or F on the centre, in which what changes is the number of F groups on the centre", "SiHF₂–SiH₃ with each etchant"], "structures_ang": {"the separate cluster": ["F 0.744 1.172 1.769", "Si -0.167 1.025 0.436", "F 0.447 2.118 -0.592", "Si 0.087 -1.126 -0.465", "H -1.520 1.492 0.795", "H -0.664 -1.192 -1.743", "H 1.530 -1.375 -0.700", "H -0.457 -2.113 0.500"], "the reactants' complex": ["F 4.300 0.838 -0.970", "Si 2.690 0.689 -0.734", "F 2.580 1.056 0.854", "Si 2.141 -1.556 -1.141", "O 0.118 0.542 -0.207", "O -0.676 0.679 -1.383", "C -1.605 -0.299 -1.499", "C -2.317 -0.194 -2.810", "O -1.792 -1.146 -0.650", "F -2.433 0.830 2.804", "O -0.788 2.396 1.331", "O -1.263 -1.107 2.072", "O 1.271 -0.622 2.845", "H 2.115 1.791 -1.522", "H 1.057 -1.621 -2.149", "H 3.334 -2.271 -1.659", "H 1.698 -2.185 0.126", "H -0.237 1.298 0.388", "H -3.384 -0.399 -2.654", "H -1.906 -0.972 -3.474", "H -2.172 0.788 -3.278", "H -1.927 -0.047 2.489", "H -1.268 3.084 0.845", "H -1.462 1.952 1.896", "H -0.306 -0.962 2.309", "H -1.308 -1.103 1.088", "H 1.729 -0.033 2.220", "H 1.813 -1.427 2.863"], "saddle 1": ["F 3.879 0.917 -0.866", "Si 2.225 0.741 -0.657", "F 2.282 0.935 0.982", "Si 2.114 -1.464 -1.449", "O 0.168 0.607 -0.171", "O -0.548 0.564 -1.405", "C -1.570 -0.318 -1.391", "C -2.206 -0.408 -2.742", "O -1.898 -0.955 -0.409", "F -1.877 1.228 2.977", "O -0.779 2.446 1.077", "O -1.266 -0.916 2.202", "O 1.311 -1.183 2.600", "H 1.816 1.949 -1.393", "H 2.558 -1.491 -2.869", "H 3.071 -2.279 -0.653", "H 0.769 -2.079 -1.356", "H -0.308 1.535 0.426", "H -3.295 -0.483 -2.620", "H -1.844 -1.334 -3.216", "H -1.942 0.446 -3.377", "H -1.568 0.099 2.594", "H -1.444 2.913 0.544", "H -1.268 2.024 1.865", "H -0.275 -1.029 2.361", "H -1.402 -0.905 1.216", "H 1.548 -1.142 3.540", "H 1.748 -0.414 2.190"], "intermediate 1": ["F 3.800 0.849 -0.846", "Si 2.107 0.697 -0.661", "F 2.246 0.908 0.988", "Si 2.132 -1.505 -1.484", "O 0.247 0.603 -0.199", "O -0.468 0.519 -1.435", "C -1.498 -0.333 -1.395", "C -2.185 -0.421 -2.721", "O -1.826 -0.959 -0.399", "F -1.888 1.380 2.937", "O -0.864 2.559 1.169", "O -1.192 -0.944 2.123", "O 1.293 -1.158 2.577", "H 1.825 1.905 -1.466", "H 2.674 -1.535 -2.871", "H 3.048 -2.319 -0.638", "H 0.807 -2.179 -1.498", "H -0.433 1.847 0.602", "H -3.261 -0.247 -2.571", "H -2.055 -1.447 -3.100", "H -1.778 0.295 -3.443", "H -1.497 -0.059 2.494", "H -1.519 3.002 0.605", "H -1.443 1.959 2.127", "H -0.174 -1.031 2.315", "H -1.330 -0.909 1.121", "H 1.500 -1.081 3.522", "H 1.732 -0.398 2.146"], "saddle 2": ["F -1.698 1.351 -1.615", "Si -2.645 1.247 -0.247", "F -3.369 2.750 -0.561", "Si -1.904 2.177 1.868", "O -1.701 0.001 0.511", "O -1.669 -1.397 -0.304", "C -0.474 -1.913 -0.361", "C -0.426 -3.243 -1.058", "O 0.539 -1.379 0.108", "F 3.777 0.177 0.749", "O 1.303 1.013 0.717", "O 0.795 2.490 -1.270", "O 3.147 -2.012 0.027", "H -3.848 0.446 -0.555", "H -3.139 2.653 2.554", "H -1.083 3.374 1.532", "H -1.143 1.359 2.842", "H 0.845 0.128 0.526", "H 0.257 -3.155 -1.918", "H -0.001 -3.981 -0.360", "H -1.416 -3.570 -1.395", "H 3.552 -0.803 0.448", "H 1.135 1.631 -0.106", "H 2.280 0.805 0.762", "H -0.065 2.148 -1.588", "H 1.417 2.359 -2.004", "H 3.378 -2.700 0.672", "H 2.155 -1.954 0.026"], "the products' complex": ["F 2.305 -0.166 0.510", "Si 2.079 1.465 -0.025", "F 1.893 3.067 -0.604", "Si -0.704 2.587 0.447", "O 0.479 1.409 0.477", "O -0.314 -0.643 2.003", "C -1.452 -1.219 1.669", "C -2.028 -2.089 2.744", "O -1.986 -1.053 0.571", "F 2.325 0.951 -1.579", "O 1.438 -2.286 -0.884", "O -0.717 -1.227 -1.704", "O -0.070 0.872 -3.021", "H 3.202 1.884 0.830", "H -1.883 1.979 1.101", "H -1.049 2.965 -0.940", "H -0.279 3.779 1.214", "H 0.008 0.011 1.317", "H -2.187 -1.490 3.654", "H -1.303 -2.880 2.993", "H -2.973 -2.536 2.413", "H -1.203 -1.006 -0.852", "H 2.068 -2.503 -1.589", "H 1.853 -1.555 -0.371", "H -0.042 0.701 -3.976", "H 0.175 -1.676 -1.421", "H -0.492 -0.369 -2.223", "H 0.856 1.029 -2.755"]}, "run_times": ["search by a learned potential (OrbMol-v2) plus a model of solvation (28 atoms): 810 s on 32 vCPUs (AMD EPYC).", "convergence of saddles, with the descents to their ends, by B3LYP-D4 in C-PCM water, in PySCF, 2 runs (28 atoms): 927 to 1,229 s each on 8 vCPUs (AMD EPYC, Intel Xeon).", "relaxation of the lowest candidates by B3LYP-D4 in C-PCM water, in PySCF, 5 runs (28 atoms): 39 to 750 s each on 8 vCPUs (AMD EPYC, Intel Xeon).", "vibrations by B3LYP-D4 in C-PCM water, in PySCF, 5 runs (28 atoms): 424 to 972 s each on 32 vCPUs (AMD EPYC, Intel Xeon).", "def2-TZVPD single points in PySCF, in four functionals in SMD water, and in ωB97M-V also in C-PCM and a vacuum, 6 runs (28 atoms): 580 to 893 s each on 8 vCPUs (AMD EPYC).", "search by a learned potential (OrbMol-v2) plus a model of solvation, 4 runs (8 to 9 atoms): 15 to 279 s each on 4 vCPUs (AMD EPYC).", "relaxation of the lowest candidates by B3LYP-D4 in C-PCM water, in PySCF, 5 runs (8 to 20 atoms): 29 to 468 s each on 4 vCPUs (AMD EPYC, Intel Xeon).", "vibrations by B3LYP-D4 in C-PCM water, in PySCF, 4 runs (8 to 9 atoms): 50 to 85 s each on 4 vCPUs (AMD EPYC, Intel Xeon).", "search by a learned potential (OrbMol-v2) plus a model of solvation (20 atoms): 1,059 s on 16 vCPUs (AMD EPYC).", "vibrations by B3LYP-D4 in C-PCM water, in PySCF (20 atoms): 291 s on 16 vCPUs (AMD EPYC).", "def2-TZVPD single points in PySCF, in four functionals in SMD water, and in ωB97M-V also in C-PCM and a vacuum, 5 runs (8 to 20 atoms): 44 to 372 s each on 4 vCPUs (AMD EPYC, Intel Xeon)."]}